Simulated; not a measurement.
{"formula": "Y4GeS3", "space_group": "R-3m", "property": "plasma frequency and Fermi velocity", "method": {"name": "r²SCAN", "program": "The DFT code and BoltzTraP2 26.3.1", "known_error": "In our tests on 28 metals, its plasma frequencies missed the measured ones by 13% in the median and were mostly too high, most of all in the magnets Fe and FeSn, at 1.7 and 2.6 times the measured."}, "notes": ["BoltzTraP2 interpolated the bands from 2475 irreducible k-points. The sums over the Fermi surface are at 300 K, without spin–orbit coupling. The plasma frequency is Drude's, unscreened. All electrons are taken to have one mean free path λ, which isn't calculated. Correlations that make electrons heavier are left out."], "structure": {"cell": {"a": 3.993, "c": 38.906}, "sites": [["Y", "6c", 0, 0, 0.1275], ["Y", "6c", 0, 0, 0.3751], ["Ge", "3a", 0, 0, 0], ["S", "3b", 0, 0, 0.5], ["S", "6c", 0, 0, 0.2472]], "relaxed_in": "r²SCAN", "starting_structure": "a calculated one from the Materials Project"}, "values": {"plasma_frequency_eV": 3.55, "rms_fermi_velocity_1e5_m_per_s": 6.21, "resistivity_times_mean_free_path_1e-16_ohm_m2": 26.1, "lowest_plasma_frequency_eV": 2.74, "highest_plasma_frequency_eV": 3.89, "resistivity_times_mean_free_path_along_best_axis_1e-16_ohm_m2": 21.5, "resistivity_times_mean_free_path_along_worst_axis_1e-16_ohm_m2": 45.6}, "ground_state": {"method": "r²SCAN", "program": "dft", "energy_above_hull_meV_per_atom": 61, "magnetic_order": "none"}, "notes_on_the_results": {"notes": ["The plasma frequency is 3.89 eV in the ab plane and 2.74 along c, with a root mean square of 3.55. On their own k-mesh, these sums have 0.28 states per eV and atom at the Fermi level.", "The resistivity times λ is 21.5 × 10⁻¹⁶ Ω m² in the ab plane and 45.6 along c, with a harmonic mean of 26.1.", "The remaining notes are on the crystal's structure and ground state.", "The crystal lies 61 meV per atom above another structure of this formula, one built by analogy with a form of Ce₄GeS₃, in space group I4/mmm."]}, "run_times": {"this_property": ["r²SCAN single point with band energies, 7 runs (8 atoms, 256 k-points): from 12 s (bands at 49 k-points) to 43 s (bands at 320 k-points) on 4 vCPUs, summing to 3.5 min.", "r²SCAN single point with band energies, 2 runs (8 atoms, 256 k-points): 16 s (bands at 981 k-points) and 42 s (bands at 2,475 k-points) on 16 vCPUs.", "BoltzTraP2, band interpolation and Boltzmann transport, 5 runs (8 atoms, 5 bands): from 6 s (49 irreducible k-points) to 36 s (2,475 irreducible k-points) on 4 vCPUs (Intel Xeon), summing to 62 s.", "Together these used 34 vCPU-minutes."]}}